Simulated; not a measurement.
{"material": "amorphous SiO₂/largely crystalline HfO₂ with an oxide layer of 75% Ba and 25% Ca", "family": "dipole layers between amorphous silica and largely crystalline hafnia", "design": {"dopant": "Ca", "codopant": "Ba", "share": 75}, "added_cations_1e14_per_cm2": {"Ba": 5.44, "Ca": 1.81}, "method": "Learned potentials made this structure. NEP89 quenched the two films, and PET-MAD relaxed them, and then, with every mass set to 25 u, melted the middle of the stack at 5000 K, held it at 3200 K for 4.5 ps, cooled it to 1400 K in 9 ps and then to 100 K, and relaxed it. r²SCAN at 500 eV (PAW, Γ point, dipole correction) then relaxed it for up to 12 steps, towards 0.12 eV/Å. Atoms tagged 0 stayed where the potentials put them, and those tagged 2 moved as one body. The undoped stacks' and crystalline oxides' values were calculated beforehand in the DFT code, with the same PAW files. A threshold shift is the vacuum step of a blank, which is the same stack with a layer of HfO₂, less this stack's.", "check_against_measurements": "This method missed its check: for six elements, differences between mean shifts were 0.32 V off, where 0.25 was allowed and predicting no change gives 0.44. That supports a large change's direction, and not its size. The other quantities are unchecked. No measured shift was compared for Ba. No measured shift was compared for Ca.", "limits": "There is no silicon channel, gate metal or fixed charge, and the layer was put at the interface by hand. The potentials have no explicit long-range electrostatics. PET-MAD's energies favour large dipoles more than r²SCAN's do, so it probably exaggerates differences between layers. The slab's free faces can set its gap. The melt's height is fixed by an assumed volume for each oxide, which the added thickness mostly repeats.", "note": "This is one small glass. Its step scatters from glass to glass by 0.6 to 1.2 V, depending on the layer, so only the mean of many is a prediction. A state's shares are as the DFT code divides it among the atoms, and another division would give other shares.", "zero_of_the_shifts": "The blank only adds HfO₂ to HfO₂, which should shift nothing, yet its vacuum step lies 0.26 ± 0.05 V from that of the stack with no layer, for an unknown cause. So the zero of these shifts is unsure by about that much, and those from the blank were mostly more negative than the measured ones.", "threshold_shift_of_all_cells_V": {"mean": -1.33, "standard_error": 0.085, "cells": 128, "mean_from_the_stack_with_no_layer": -1.065}, "r2SCAN": {"vacuum_step_hafnia_less_silica_eV": -1.817, "slab_gap_eV": 4.01, "highest_filled_state_shares": {"O": 0.94, "Si": 0.05, "Hf": 0.0, "Ba": 0.01, "Ca": 0.0}, "lowest_empty_state_shares": {"O": 0.4, "Si": 0.0, "Hf": 0.6, "Ba": 0.0, "Ca": 0.0}, "threshold_shift_V": 1.069, "largest_force_left_eV_per_angstrom": 0.083, "dopants": {"Ba": {"effective_coordination_number": 5.74, "oxygen_bond_angstrom": 2.722, "share_of_its_oxygens_on_Si": 0.78, "share_of_its_oxygens_on_Hf": 0.26}, "Ca": {"effective_coordination_number": 4.7, "oxygen_bond_angstrom": 2.399, "share_of_its_oxygens_on_Si": 0.22, "share_of_its_oxygens_on_Hf": 0.78}}, "Si_O_Si_bridges": 43, "oxygens_on_one_Si": 11, "O_O_bonds": 0}, "structure_from_the_learned_potentials": {"cell_angstrom": [10.5, 10.5, 29.0], "elements": "O Si Si O Si Si O O O O O O O O Si Si O Si O O Si O Si O O O O O O O O O Si Si Si Si O Si O O O O O O O O O Si Si Si O O Si O Si Si Si O O Si O Si O O O O O O O O Si O O O O Hf O Hf Hf O O Hf O O Hf O O O O O O O O O Hf O O O O Hf Hf O Hf Hf Hf O O Hf O Hf O O Hf Hf Hf O Hf O Hf Hf O Hf O O O O O O O O O O O O Hf O O Hf O O Hf Hf O O Ba Ba O Ba O Ca Ba Ca O Ba O O O O O Ba", "tags": "0011110101001001111010101000011110000011100111111000010001011110000010012121122121112112222211121212122112222122222112121111111221211112222112121111111111111111", "positions_angstrom": [[3.792, 8.636, 7.539], [7.759, 6.128, 5.806], [9.272, 1.199, 9.249], [5.14, 9.24, 12.132], [10.411, 8.823, 8.752], [0.884, 8.893, 11.661], [2.529, 9.743, 5.61], [4.19, 5.1, 9.741], [0.84, 8.974, 7.413], [9.548, 7.476, 8.715], [9.82, 1.981, 7.942], [0.315, 0.647, 5.922], [0.869, 8.781, 10.051], [5.934, 2.507, 5.516], [5.158, 8.145, 8.28], [6.793, 8.0, 14.8], [8.062, 8.584, 13.906], [3.239, 0.941, 8.973], [3.75, 1.216, 12.671], [5.305, 6.587, 7.898], [0.24, 1.37, 12.088], [7.894, 6.068, 7.417], [2.936, 2.196, 11.747], [7.062, 10.428, 5.47], [5.743, 2.95, 10.113], [6.581, 5.103, 5.358], [7.075, 1.338, 7.668], [5.059, 8.904, 5.232], [7.426, 7.683, 5.397], [5.263, 8.267, 9.858], [1.992, 7.98, 12.34], [6.005, 0.24, 10.113], [4.877, 4.119, 10.832], [0.003, 4.905, 5.945], [1.467, 10.311, 6.695], [2.9, 5.617, 5.739], [6.392, 8.9, 7.538], [5.436, 4.038, 5.823], [6.375, 6.653, 18.812], [3.644, 3.69, 11.787], [7.844, 1.744, 9.788], [0.161, 3.307, 5.792], [8.515, 2.015, 5.619], [6.944, 4.052, 14.028], [1.07, 10.462, 12.135], [10.197, 1.589, 10.554], [2.768, 1.995, 10.121], [9.674, 8.116, 13.869], [6.183, 1.53, 9.092], [7.073, 1.446, 6.049], [10.377, 5.223, 7.544], [4.625, 1.343, 8.247], [3.629, 8.592, 5.903], [8.773, 5.277, 9.827], [6.535, 8.962, 5.899], [9.963, 1.967, 6.322], [4.356, 5.309, 8.163], [1.401, 2.535, 12.283], [9.2, 5.596, 5.224], [5.846, 5.145, 13.614], [3.47, 10.106, 9.927], [4.88, 9.703, 10.654], [9.385, 10.089, 8.97], [1.372, 5.433, 5.271], [4.016, 4.548, 5.152], [2.956, 5.472, 7.364], [5.168, 4.098, 7.438], [2.117, 0.875, 7.768], [9.598, 1.591, 13.179], [3.246, 7.139, 5.331], [9.157, 5.873, 8.397], [4.379, 4.979, 14.28], [4.288, 7.355, 23.848], [5.946, 1.262, 18.015], [0.79, 10.169, 23.803], [6.017, 10.398, 19.649], [4.348, 8.965, 20.202], [0.79, 3.549, 22.313], [4.29, 8.801, 22.326], [9.543, 3.906, 18.08], [6.042, 4.964, 21.832], [2.486, 5.062, 19.765], [9.144, 6.62, 18.505], [9.278, 9.33, 17.944], [4.289, 3.548, 22.315], [0.522, 2.338, 16.169], [9.889, 8.483, 12.217], [6.041, 10.214, 21.842], [0.789, 4.915, 23.788], [7.787, 10.169, 23.803], [7.792, 4.916, 23.788], [2.54, 4.963, 21.832], [7.824, 4.104, 20.128], [3.92, 6.402, 16.976], [2.684, 10.189, 19.664], [7.787, 2.111, 23.844], [2.552, 4.01, 18.039], [7.787, 7.356, 23.847], [8.094, 2.026, 16.434], [6.038, 6.211, 23.418], [7.743, 7.966, 18.049], [4.287, 2.109, 23.846], [0.79, 8.803, 22.328], [0.826, 2.629, 18.0], [7.792, 2.462, 18.309], [2.54, 2.434, 22.031], [9.54, 7.688, 22.037], [7.789, 8.802, 22.327], [9.538, 10.215, 21.847], [5.923, 5.002, 19.739], [6.038, 7.688, 22.035], [2.538, 10.215, 21.844], [9.538, 6.21, 23.418], [9.538, 0.968, 23.427], [2.539, 6.211, 23.418], [0.762, 9.41, 20.069], [9.706, 5.113, 19.666], [0.789, 2.111, 23.843], [9.382, 10.304, 19.712], [6.038, 0.964, 23.425], [2.766, 8.843, 18.158], [3.379, 4.707, 16.077], [4.115, 2.79, 16.394], [4.317, 0.969, 19.918], [0.809, 3.748, 20.156], [6.069, 3.739, 18.219], [7.693, 1.077, 19.843], [9.538, 2.436, 22.033], [4.293, 10.167, 23.8], [5.948, 9.077, 18.087], [4.29, 4.915, 23.789], [4.103, 6.245, 19.788], [7.474, 7.398, 16.156], [9.899, 1.446, 18.753], [4.459, 7.686, 18.395], [9.54, 4.963, 21.831], [6.037, 2.436, 22.032], [7.788, 3.55, 22.314], [2.54, 7.689, 22.036], [4.258, 3.7, 20.138], [4.296, 2.422, 18.396], [2.539, 0.966, 23.426], [7.755, 8.99, 20.13], [0.789, 7.355, 23.847], [7.443, 7.667, 11.315], [9.328, 4.547, 15.526], [9.845, 6.516, 13.923], [5.936, 1.535, 15.125], [5.7, 9.123, 15.04], [9.776, 0.696, 15.374], [3.376, 9.496, 13.903], [0.63, 7.954, 18.034], [1.655, 5.006, 15.34], [1.77, 5.509, 12.908], [0.021, 9.057, 14.851], [6.327, 6.708, 13.82], [5.802, 5.027, 11.881], [2.343, 1.319, 18.474], [0.983, 6.284, 19.506], [8.203, 3.5, 11.543]]}, "structure_after_r2SCAN": {"cell_angstrom": [10.5, 10.5, 29.0], "elements": "O Si Si O Si Si O O O O O O O O Si Si O Si O O Si O Si O O O O O O O O O Si Si Si Si O Si O O O O O O O O O Si Si Si O O Si O Si Si Si O O Si O Si O O O O O O O O Si O O O O Hf O Hf Hf O O Hf O O Hf O O O O O O O O O Hf O O O O Hf Hf O Hf Hf Hf O O Hf O Hf O O Hf Hf Hf O Hf O Hf Hf O Hf O O O O O O O O O O O O Hf O O Hf O O Hf Hf O O Ba Ba O Ba O Ca Ba Ca O Ba O O O O O Ba", "tags": "0011110101001001111010101000011110000011100111111000010001011110000010012121122121112112222211121212122112222122222112121111111221211112222112121111111111111111", "positions_angstrom": [[3.792, 8.636, 7.539], [7.759, 6.128, 5.806], [9.283, 1.154, 9.23], [5.15, 9.269, 12.146], [10.424, 8.822, 8.744], [0.988, 8.84, 11.622], [2.529, 9.743, 5.61], [4.13, 5.042, 9.721], [0.84, 8.974, 7.413], [9.578, 7.459, 8.748], [9.82, 1.981, 7.942], [0.315, 0.647, 5.922], [0.912, 8.857, 10.014], [5.934, 2.507, 5.516], [5.158, 8.145, 8.28], [6.892, 7.805, 14.551], [8.248, 8.393, 13.776], [3.246, 0.919, 8.961], [3.744, 1.125, 12.621], [5.305, 6.587, 7.898], [0.231, 1.304, 12.076], [7.894, 6.068, 7.417], [2.937, 2.125, 11.721], [7.062, 10.428, 5.47], [5.769, 2.902, 10.03], [6.581, 5.103, 5.358], [7.075, 1.338, 7.668], [5.059, 8.904, 5.232], [7.426, 7.683, 5.397], [5.257, 8.246, 9.861], [2.186, 7.986, 12.214], [6.002, 0.203, 10.094], [4.885, 4.04, 10.745], [0.003, 4.905, 5.945], [1.467, 10.311, 6.695], [2.9, 5.617, 5.739], [6.392, 8.9, 7.538], [5.436, 4.038, 5.823], [6.384, 6.184, 18.331], [3.702, 3.589, 11.753], [7.862, 1.672, 9.791], [0.161, 3.307, 5.792], [8.515, 2.015, 5.619], [6.983, 3.909, 13.787], [1.006, 10.372, 12.228], [10.243, 1.489, 10.52], [2.745, 1.968, 10.098], [9.769, 7.663, 13.707], [6.185, 1.49, 9.078], [7.073, 1.446, 6.049], [10.377, 5.223, 7.544], [4.625, 1.343, 8.247], [3.629, 8.592, 5.903], [8.752, 5.299, 9.818], [6.535, 8.962, 5.899], [9.963, 1.967, 6.322], [4.356, 5.309, 8.163], [1.4, 2.462, 12.258], [9.2, 5.596, 5.224], [5.928, 5.048, 13.393], [3.476, 10.09, 9.917], [4.878, 9.682, 10.66], [9.357, 10.051, 8.919], [1.372, 5.433, 5.271], [4.016, 4.548, 5.152], [2.956, 5.472, 7.364], [5.168, 4.098, 7.438], [2.117, 0.875, 7.768], [9.546, 1.544, 13.118], [3.246, 7.139, 5.331], [9.157, 5.873, 8.397], [4.468, 4.897, 14.051], [4.338, 6.898, 23.369], [6.021, 0.827, 17.582], [0.84, 9.712, 23.324], [6.06, 9.971, 19.191], [4.364, 8.511, 19.747], [0.84, 3.092, 21.834], [4.34, 8.344, 21.847], [9.655, 3.481, 17.57], [6.092, 4.507, 21.352], [2.559, 4.622, 19.269], [9.175, 6.226, 18.17], [9.293, 8.95, 17.441], [4.339, 3.091, 21.836], [0.644, 1.654, 15.757], [10.064, 8.21, 12.137], [6.092, 9.757, 21.362], [0.839, 4.458, 23.309], [7.837, 9.711, 23.323], [7.842, 4.458, 23.309], [2.59, 4.506, 21.353], [7.887, 3.624, 19.629], [3.792, 5.894, 16.728], [2.711, 9.725, 19.184], [7.837, 1.654, 23.365], [2.612, 3.49, 17.584], [7.837, 6.898, 23.368], [8.166, 1.575, 16.026], [6.088, 5.754, 22.939], [7.778, 7.537, 17.7], [4.337, 1.652, 23.367], [0.84, 8.345, 21.849], [0.899, 2.148, 17.55], [7.825, 2.027, 17.884], [2.59, 1.977, 21.552], [9.59, 7.231, 21.557], [7.839, 8.345, 21.848], [9.588, 9.758, 21.367], [5.97, 4.538, 19.265], [6.088, 7.231, 21.556], [2.589, 9.758, 21.365], [9.589, 5.752, 22.939], [9.588, 0.51, 22.948], [2.589, 5.753, 22.939], [0.806, 8.953, 19.597], [9.791, 4.655, 19.172], [0.839, 1.654, 23.364], [9.449, 9.856, 19.241], [6.089, 0.506, 22.946], [2.816, 8.419, 17.663], [3.396, 4.253, 15.675], [4.178, 2.34, 15.908], [4.355, 0.512, 19.447], [0.89, 3.311, 19.697], [6.108, 3.3, 17.73], [7.752, 0.623, 19.397], [9.588, 1.979, 21.553], [4.343, 9.71, 23.321], [5.969, 8.624, 17.687], [4.34, 4.457, 23.309], [4.178, 5.796, 19.446], [7.501, 7.019, 15.819], [9.962, 1.02, 18.343], [4.489, 7.227, 18.025], [9.59, 4.506, 21.352], [6.087, 1.978, 21.553], [7.838, 3.093, 21.834], [2.59, 7.232, 21.557], [4.318, 3.233, 19.653], [4.348, 1.954, 17.918], [2.589, 0.508, 22.947], [7.814, 8.545, 19.675], [0.839, 6.898, 23.368], [7.557, 7.584, 11.113], [9.552, 3.784, 14.947], [9.783, 6.07, 13.541], [6.053, 1.27, 14.529], [5.85, 8.958, 14.826], [9.71, 0.055, 15.244], [3.398, 9.408, 13.953], [0.67, 7.5, 17.328], [1.686, 4.543, 14.906], [1.85, 5.467, 12.587], [0.192, 8.346, 14.838], [6.415, 6.615, 13.485], [5.867, 4.954, 11.691], [2.401, 0.845, 18.01], [1.069, 5.797, 18.861], [8.261, 3.494, 11.438]]}, "run_times": ["melt and quench of 2 cells with the learned potential PET-MAD, 64 runs (160 atoms): 2,040 to 4,809 s each on 4 vCPUs (AMD EPYC, Intel Xeon).", "r²SCAN relaxation, 128 runs (160 atoms): 93 to 1,182 s each on 16 vCPUs (AMD EPYC, Intel Xeon).", "HSE06 single point, 4 runs (160 atoms): 399 to 710 s each on 16 vCPUs (AMD EPYC, Intel Xeon)."]}